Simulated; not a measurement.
{"formula": "YFeRuB2", "space_group": "I-4m2", "property": "magnetocrystalline anisotropy and orbital moments", "method": {"name": "r²SCAN with spin–orbit coupling, in the projected form, by second variation, summed by tetrahedra", "program": "dft", "known_error": "On 20 ferromagnetic metals in our tests, given their measured structures and orders, it had the measured easy direction for 16 and the anisotropy constant within a factor of two for 10, but another order can reverse its sign. r²SCAN has no unique form for spins that can tilt. On 60 random magnets with small cells, in the DFT code but with smearing, older PAW data and coarser k-meshes, the spin–orbit part in its multicollinear form, which we trust less, differed from the projected form's by a median of 21%, and had the other sign for 6. In the projected form, second variation came within 10% of self-consistent runs for 56 of the 58 of those that had both."}, "notes": ["These values belong to the calculated collinear order, which may well not be the real one, and another order would have others.", "The anisotropy field is 2K/M, the magnetic hardness is √(K/μ₀M²), and the bound on the energy product is for a coercivity as large as that field.", "The anisotropy is for 0 K, and includes the dipolar energy. We haven't tested the orbital moments against measurements.", "The remaining notes are on the crystal's structure and ground state.", "r²SCAN puts the magnetic metals Cr, Fe and Co too low in energy beside many of their compounds, so one that has been made can seem unstable, most of all where that element is among its competing phases.", "r²SCAN can give a metal moments that are too large, or that the real one lacks, and can choose the wrong order."], "structure": {"cell": {"a": 3.638, "c": 9.846}, "sites": [["Y", "2a", 0, 0, 0], ["Fe", "2c", 0, 0.5, 0.25], ["Ru", "2d", 0, 0.5, 0.75], ["B", "4e", 0, 0, 0.3638]], "relaxed_in": "r²SCAN", "starting_structure": "a calculated one from the Alexandria database"}, "values": {"anisotropy_constant_MJ_per_m3": 1.82, "anisotropy_energy_meV_per_magnetic_atom": 0.74, "easy_axis": "c", "direction_is_clear_of_the_k_point_error": true, "anisotropy_field_T": 12, "magnetic_hardness_parameter": 3.97, "bound_on_the_energy_product_kJ_per_m3": 29, "spin_magnetisation_T": 0.38, "orbital_moments_μB": {"spins along c": {"Y": -0.002, "Fe": 0.058, "Ru": 0.011}, "spins along a": {"Y": -0.006, "Fe": 0.057, "Ru": 0.014}}}, "ground_state": {"method": "r²SCAN", "program": "dft", "energy_above_hull_meV_per_atom": 94, "magnetic_order": "ferromagnetic"}, "notes_on_the_results": {"notes": ["Spin–orbit coupling is added to the collinear state by second variation. In r²SCAN the spin moments within atomic spheres are Y −0.06, Fe 2.22, Ru 0.15, B −0.08 μB.", "The easy axis is c. Spins at right angles to it, along a, cost 0.74 meV per magnetic atom more, so K = 1.82 MJ/m³, to within about 0.06 from the k-points and how they are summed.", "In meV per magnetic atom, the energy along a less that along c is made of +0.71 from spin–orbit coupling in second variation with smearing, +0.05 from removing the smearing and −0.02 from the dipolar fields between the atoms (without a sample's shape). Half the change in each element's spin–orbit energy is Y +0.01, Fe +0.43, Ru +0.25, B +0.00. That splits what two elements cause together equally between them, and would add up to the first part if second order were exact.", "Orbital moments are means over a site's atoms, projected on orthogonalised (Löwdin) atomic orbitals, in second variation, and positive where parallel to the atom's spin.", "The dipolar part is summed over the spin density of the run without spin–orbit coupling. It leaves out each atom's field on itself, taking an atom to be all the points that lie nearest to it.", "In its projected form, r²SCAN sees the spin density only along the direction that is being tested, so a tilt of the spins away from that direction has no exchange field.", "The finest k-mesh has 15,552 points. The directions' energies are summed on it by tetrahedra, which have no smearing but converge more slowly with the k-mesh. The density, the spin and orbital moments and the elements' shares have a Gaussian smearing of 0.1 eV. The PAW data and the cutoff, of 561 eV, are the defaults of the DFT code."]}, "run_times": {"this_property": ["r²SCAN single point (5 atoms, 576 k-points, spin-polarised): 13 s on 4 vCPUs (Intel Xeon).", "NumPy and SciPy, dipolar sum over the spin density: 2 s on 4 vCPUs (Intel Xeon).", "r²SCAN single point with force-theorem magnetic anisotropy, continued from the converged state, 2 runs (5 atoms, 576 k-points, spin-polarised): 74 s (4,608-point k-mesh for the non-self-consistent bands) and 2.8 min (15,552-point k-mesh for the non-self-consistent bands) on 4 vCPUs (Intel Xeon).", "Together these used 17 vCPU-minutes."]}}